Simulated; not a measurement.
{"series": "Ions by the loss of H from BHEtₙ, in the gas", "what_changes": "the number of Et ligands, n", "about": "These values are gathered from the members' own records, and the series may have further members that aren't given here. A pair of members is compared in the methods that have both. The methods disagree on it if two put it in opposite orders, each by more than any stated margin, and it's otherwise too close to tell if one is within that margin. Signs are counted likewise. A percentage is null where the mean size is within the margin. Agreement between methods doesn't show that they're right.", "quantities": [{"quantity": "the threshold at 0 K of dissociative attachment, with the electron on what is lost, in eV", "methods_and_checks": ["A threshold is the least energy that an electron has to bring for the parts at rest, with no barrier or resonance calculated, and a negative one means that the step gives out energy. Single points in PySCF, in a triple-zeta basis with diffuse functions (quadruple zeta for CCSD(T)), on ωB97X-D3(BJ) structures, with a shared spin–orbit shift and, unless the value is vertical, zero-point energy. A member may never have been made. Each ion has the lowest form that any start reached. Other isomers weren't searched for, and may lie lower. Thresholds of attachment aren't checked against measurements."], "members": [{"member": "e⁻ + BH → B + H⁻", "ωB97M-V": 2.78, "PBE0-D3(BJ)": 2.76, "r²SCAN-D4": 2.61, "B2GP-PLYP-D3(BJ)": 2.89, "CCSD(T)": 2.78}, {"member": "e⁻ + BHEt → BEt + H⁻", "ωB97M-V": 2.35, "PBE0-D3(BJ)": 2.79, "r²SCAN-D4": 2.85, "B2GP-PLYP-D3(BJ)": 2.75, "CCSD(T)": 2.38}, {"member": "e⁻ + BHEt2 → BEt2 + H⁻", "ωB97M-V": 3.69, "PBE0-D3(BJ)": 3.63, "r²SCAN-D4": 3.51, "B2GP-PLYP-D3(BJ)": 3.82, "CCSD(T)": 3.69}], "agreement": {"margin": 0.05, "all methods": {"on_each_member's_sign": {"agree": 3, "disagree": 0}, "on_each_pair's_order": {"agree": 2, "disagree": 1}}, "PBE0-D3(BJ) against ωB97M-V": {"on_each_member's_sign": {"agree": 3, "disagree": 0}, "on_each_pair's_order": {"agree": 2, "disagree": 0, "too_close_to_tell": 1}, "mean_difference": 0.12, "mean_absolute_difference_as_percent_of_the_mean_size": 5.9, "mean_absolute_difference_in_changes_between_members_as_percent_of_their_mean_size": 37.3}, "r²SCAN-D4 against ωB97M-V": {"on_each_member's_sign": {"agree": 3, "disagree": 0}, "on_each_pair's_order": {"agree": 2, "disagree": 1}, "mean_difference": 0.05, "mean_absolute_difference_as_percent_of_the_mean_size": 9.6, "mean_absolute_difference_in_changes_between_members_as_percent_of_their_mean_size": 50.7}, "B2GP-PLYP-D3(BJ) against ωB97M-V": {"on_each_member's_sign": {"agree": 3, "disagree": 0}, "on_each_pair's_order": {"agree": 3, "disagree": 0}, "mean_difference": 0.213, "mean_absolute_difference_as_percent_of_the_mean_size": 7.3, "mean_absolute_difference_in_changes_between_members_as_percent_of_their_mean_size": 21.6}, "CCSD(T) against ωB97M-V": {"on_each_member's_sign": {"agree": 3, "disagree": 0}, "on_each_pair's_order": {"agree": 3, "disagree": 0}, "mean_difference": 0.01, "mean_absolute_difference_as_percent_of_the_mean_size": 0.3, "mean_absolute_difference_in_changes_between_members_as_percent_of_their_mean_size": 2.2}}}, {"quantity": "the threshold at 0 K of dissociative ionisation, in eV", "methods_and_checks": ["A threshold is the least energy that an electron has to bring for the parts at rest, with no barrier or resonance calculated, and a negative one means that the step gives out energy. Single points in PySCF, in a triple-zeta basis with diffuse functions (quadruple zeta for CCSD(T)), on ωB97X-D3(BJ) structures, with a shared spin–orbit shift and, unless the value is vertical, zero-point energy. A member may never have been made. Each ion has the lowest form that any start reached. Other isomers weren't searched for, and may lie lower. The check that follows covers only the members that are marked as within it. On 16 measured thresholds of dissociative ionisation (of halomethanes, three hydrides and three carbonyls), ωB97M-V is off by a mean of 0.25 eV (2.1%), which passes the limit of 3% that was set beforehand, as do its trends."], "members": [{"member": "e⁻ + BH → B⁺ + H + 2 e⁻", "ωB97M-V": 11.79, "PBE0-D3(BJ)": 11.99, "r²SCAN-D4": 12.05, "B2GP-PLYP-D3(BJ)": 11.86}, {"member": "e⁻ + BHEt → BEt⁺ (rearranged) + H + 2 e⁻", "note": "BEt⁺ has 1 new B–C contact at a bonding distance (1.81 Å). So this value isn't comparable with an intact ion's."}, {"member": "e⁻ + BHEt2 → BEt2⁺ + H + 2 e⁻", "ωB97M-V": 10.19, "PBE0-D3(BJ)": 10.13, "r²SCAN-D4": 10.16, "B2GP-PLYP-D3(BJ)": 10.17, "CCSD(T)": 10.34}]}, {"quantity": "the threshold at 0 K of dissociative attachment, with the electron on what remains, in eV", "methods_and_checks": ["A threshold is the least energy that an electron has to bring for the parts at rest, with no barrier or resonance calculated, and a negative one means that the step gives out energy. Single points in PySCF, in a triple-zeta basis with diffuse functions (quadruple zeta for CCSD(T)), on ωB97X-D3(BJ) structures, with a shared spin–orbit shift and, unless the value is vertical, zero-point energy. A member may never have been made. Each ion has the lowest form that any start reached. Other isomers weren't searched for, and may lie lower. Thresholds of attachment aren't checked against measurements."], "members": [{"member": "e⁻ + BH → B⁻ + H", "ωB97M-V": 3.22, "PBE0-D3(BJ)": 2.88, "r²SCAN-D4": 2.72, "B2GP-PLYP-D3(BJ)": 3.18, "CCSD(T)": 3.24}, {"member": "e⁻ + BHEt2 → BEt2⁻ + H", "ωB97M-V": 4.17, "PBE0-D3(BJ)": 4.11, "r²SCAN-D4": 4.11, "B2GP-PLYP-D3(BJ)": 4.15, "CCSD(T)": 4.04}], "agreement": {"margin": 0.05, "all methods": {"on_each_member's_sign": {"agree": 2, "disagree": 0}, "on_each_pair's_order": {"agree": 1, "disagree": 0}}, "PBE0-D3(BJ) against ωB97M-V": {"on_each_member's_sign": {"agree": 2, "disagree": 0}, "on_each_pair's_order": {"agree": 1, "disagree": 0}, "mean_difference": -0.2, "mean_absolute_difference_as_percent_of_the_mean_size": 5.4, "mean_absolute_difference_in_changes_between_members_as_percent_of_their_mean_size": 29.5}, "r²SCAN-D4 against ωB97M-V": {"on_each_member's_sign": {"agree": 2, "disagree": 0}, "on_each_pair's_order": {"agree": 1, "disagree": 0}, "mean_difference": -0.28, "mean_absolute_difference_as_percent_of_the_mean_size": 7.6, "mean_absolute_difference_in_changes_between_members_as_percent_of_their_mean_size": 46.3}, "B2GP-PLYP-D3(BJ) against ωB97M-V": {"on_each_member's_sign": {"agree": 2, "disagree": 0}, "on_each_pair's_order": {"agree": 1, "disagree": 0}, "mean_difference": -0.03, "mean_absolute_difference_as_percent_of_the_mean_size": 0.8, "mean_absolute_difference_in_changes_between_members_as_percent_of_their_mean_size": 2.1}, "CCSD(T) against ωB97M-V": {"on_each_member's_sign": {"agree": 2, "disagree": 0}, "on_each_pair's_order": {"agree": 1, "disagree": 0}, "mean_difference": -0.055, "mean_absolute_difference_as_percent_of_the_mean_size": 2.0, "mean_absolute_difference_in_changes_between_members_as_percent_of_their_mean_size": 15.8}}}]}